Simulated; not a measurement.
{"formula": "Sr3Pd3Al", "space_group": "C2/m", "property": "Bader charges", "method": {"name": "r²SCAN, with Bader's analysis of the density", "program": "our DFT code", "known_error": "In our tests on over 100 crystals, our DFT code's and VASP's mean charges of an element differed by 0.01 e in the median, and by about 0.3 e at most, in perchlorates, where our DFT code's match a calculation with all the electrons."}, "notes": ["Sites are numbered by element in the order of the structure's list, and are given only where an element's atoms differ by 0.05 e or more.", "A Bader charge is not an oxidation state: in a salt it's usually smaller, and in an alloy it also counts how the atoms share the space.", "Our own script averages the atoms' charges, and gives any maximum of the density on a bond between two like atoms of a non-metal or metalloid to those atoms.", "Electrons between the atoms, as in an electride, count as an atom's unless the density has a maximum there."], "structure": {"cell": {"a": 11.706, "b": 4.388, "c": 15.114, "beta": 111.63}, "sites": [["Sr", "4i", 0.0166, 0, 0.3785], ["Sr", "4i", 0.1004, 0, 0.9237], ["Sr", "4i", 0.2417, 0, 0.23], ["Pd", "4i", 0.36, 0, 0.4594], ["Pd", "4i", 0.3926, 0, 0.9206], ["Pd", "4i", 0.4315, 0, 0.7497], ["Al", "4i", 0.2601, 0, 0.5842]], "relaxed_in": "r²SCAN", "starting_structure": "a calculated one from the Alexandria database"}, "values": {"mean_charges_e": {"Sr": 1.29, "Pd": -1.7, "Al": 1.22}, "charges_of_unlike_sites_e": {"Pd1": -1.94, "Pd2": -1.44, "Pd3": -1.71}, "mean_basin_volumes_Å3": {"Sr": 21.2, "Pd": 34.7, "Al": 12.7}}, "ground_state": {"method": "r²SCAN", "program": "our DFT code", "energy_above_hull_meV_per_atom": 28, "magnetic_order": "none"}, "run_times": {"this_property": ["Our DFT code, r²SCAN single point with Bader charges (14 atoms, 288 k-points): 24 s on 16 vCPUs (AMD EPYC)."]}}